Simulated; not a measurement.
{"formula": "Y4CNSe2", "space_group": "P2/m", "property": "orbital make-up of the electronic states", "method": {"name": "r²SCAN, with Löwdin's projections of the states", "program": "our DFT code", "known_error": "In our tests on 61 crystals, our DFT code and VASP agreed within 0.05 eV on a centre and 1 point on a share nine times in ten, but another choice of orbitals often changes a share by 10 to 60% of itself, and typically moves a centre by 0.1 eV, or by 0.3 for an early metal's d and 0.7 for a metal's p."}, "notes": ["Our DFT code projects the states on free atoms' orbitals, made orthogonal by Löwdin's method, and our own script averages over energy, so counts and shares are approximate.", "A shell's centre is the mean energy of the middle 80% of its filled states, over all its element's atoms, and its marks are the means around their 10% and 90% points. Its count includes its share of the bonds, so a formally empty shell has one too.", "What a shell has below the lowest energy that is counted, as in the 2s bands of N, O and F, is left out, so its count can be short.", "Energies are from the Fermi level, and states are counted down to −12 eV. A shell may have gaps between its marks, so its centre is a mean and needn't be a level. Weight in a distant band can pull a mark far out, and the centre too.", "Densities of states are of both spins, and are converged to about 5%, except beside narrow peaks and in dips. Those at the Fermi level are averaged over about 0.1 eV, so beside a steep edge they take in its tail.", "The rest of the states lies in shells that aren't named, such as most elements' outer s, or in no orbital, as between the atoms. Most metals' empty p shells aren't projected on, so their neighbours' counts and shares take in part of that weight.", "The d shell of Y is wide enough to take in part of the neighbours' states, so its weight in the filled states and at the Fermi level can be too high.", "These states are calculated without spin–orbit coupling, which would split Se 4p."], "structure": {"cell": {"a": 6.435, "b": 3.722, "c": 6.855, "beta": 108.31}, "sites": [["Y", "2m", 0.2651, 0, 0.799], ["Y", "2n", 0.2341, 0.5, 0.2036], ["C", "1a", 0, 0, 0], ["N", "1e", 0.5, 0.5, 0], ["Se", "1f", 0, 0.5, 0.5], ["Se", "1g", 0.5, 0, 0.5]], "relaxed_in": "r²SCAN", "starting_structure": "a calculated one from the Alexandria database"}, "values": {"filled_shells": {"Y 4d": {"electrons_per_atom": 1.7, "centre_eV": -3.32, "lower_mark_eV": -6.5, "upper_mark_eV": -0.9}, "C 2p": {"electrons_per_atom": 3.4, "centre_eV": -2.19, "lower_mark_eV": -3.1, "upper_mark_eV": -1.8}, "N 2p": {"electrons_per_atom": 4.2, "centre_eV": -3.58, "lower_mark_eV": -4.4, "upper_mark_eV": -2.9}, "Se 4p": {"electrons_per_atom": 4.6, "centre_eV": -4.36, "lower_mark_eV": -5.6, "upper_mark_eV": -2.8}}, "states_at_the_fermi_level_per_eV_per_atom": 0.25, "mean_states_per_eV_per_atom_in_ranges_from_the_fermi_level": {"−1.5 to 0 eV": 0.089, "−0.3 to 0 eV": 0.21, "0 to 0.3 eV": 0.31, "0 to 1.5 eV": 0.29}, "shares_at_the_fermi_level_percent": {"Y 4d": 86, "Se 4p": 6, "C 2p": 3, "N 2p": 2, "the rest": 3}, "states_at_the_fermi_level_per_eV_per_atom_of_its_element": {"Y 4d": 0.44, "C 2p": 0.066, "N 2p": 0.039, "Se 4p": 0.057}}, "ground_state": {"method": "r²SCAN", "program": "our DFT code", "energy_above_hull_meV_per_atom": 29, "magnetic_order": "none"}, "notes_on_the_results": {"notes": ["Within 1.5 eV of the Fermi level the density of states, per eV and atom and averaged over about 0.1 eV, is highest (0.41) at the upper end of that range. Within 1.5 eV of the Fermi level it is lowest (0.004) at −1.15 eV."]}, "run_times": {"this_property": ["Our DFT code, r²SCAN single point with density of states (8 atoms, 360 k-points, 1,980-point k-mesh for the density of states): 30 s on 16 vCPUs (AMD EPYC)."]}}